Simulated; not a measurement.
{"formula": "SrTi2As2O", "space_group": "P4/mmm", "property": "Bader charges", "method": {"name": "r²SCAN, with Bader's analysis of the density", "program": "our DFT code", "known_error": "In our tests on over 100 crystals, our DFT code's and VASP's mean charges of an element differed by 0.01 e in the median, and by about 0.3 e at most, in perchlorates, where our DFT code's match a calculation with all the electrons."}, "notes": ["A Bader charge is not an oxidation state: in a salt it's usually smaller, and in an alloy it also counts how the atoms share the space.", "Our own script averages the atoms' charges, and gives any maximum of the density on a bond between two like atoms of a non-metal or metalloid to those atoms.", "Electrons between the atoms, as in an electride, count as an atom's unless the density has a maximum there."], "caution": "The crystal's structure or ground state is in some doubt; see the notes after the results.", "values": {"mean_charges_e": {"Sr": 1.49, "Ti": 1.54, "As": -1.59, "O": -1.39}, "mean_basin_volumes_Å3": {"Sr": 20.0, "Ti": 9.9, "As": 31.5, "O": 12.2}}, "structure": {"cell": {"a": 4.015, "c": 7.127}, "sites": [["Sr", "1a", 0, 0, 0], ["Ti", "2e", 0, 0.5, 0.5], ["As", "2h", 0.5, 0.5, 0.2476], ["O", "1b", 0, 0, 0.5]], "relaxed_in": "r²SCAN", "starting_structure": "a calculated one, made by putting other elements into a structure from the Materials Project or the Crystallography Open Database and relaxing it with the learned potential PET-OMat"}, "ground_state": {"method": "r²SCAN", "program": "our DFT code", "energy_above_hull_meV_per_atom": 31, "magnetic_order": "antiferromagnetic"}, "notes_on_the_results": {"notes": ["The remaining notes are on the crystal's structure and ground state.", "DFT often gives a metal weak moments that the real one lacks, so this one's may not be real.", "In its magnetic order, a distortion shifts atoms by up to 0.02 Å, which is averaged out in the structure that is given."]}, "run_times": {"this_property": ["Our DFT code, r²SCAN single point with Bader charges (24 atoms, 200 k-points, spin-polarised): 39 s on 16 vCPUs (AMD EPYC)."]}}